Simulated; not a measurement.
{"formula": "TlCeMgBr6", "space_group": "P-31c", "property": "relaxed structure and formation energy", "method": {"name": "r²SCAN+U (U = 1 eV on Ce)", "program": "dft", "known_error": "On oxides and halides of Ce and uranium in our tests, it missed measured formation enthalpies by 0.04 eV per atom on average."}, "notes": ["A learned potential took the relaxation's first steps, and DFT finished it. No distortion of lower symmetry was looked for, except any that an order of spins or orbitals brings, so the crystal may be unstable against one.", "The values with spin–orbit coupling rest on a further run, with no atom moved and the spins started along c. All the others leave it out.", "The hull is built from a list of measured and predicted phases of these elements, in the same method. Most of those were relaxed by a learned potential and then loosely by DFT, which in a few left the potential's cell as it was.", "The energies of the metals with a U, and of O₂, F₂ and Cl₂, each have a shift that is fitted to measured formation enthalpies.", "Our list of phases has no other structure of this formula, so none was compared.", "The electrons with a U may settle in several states, and this is the lowest that a search found in this cell. The moment on Ce is the spin alone, without the orbital moment, which opposes the spin and is usually larger.", "The formation energy isn't corrected for spin–orbit coupling.", "In our tests on UO₂, CeO₂ and CeF₃, the gap in r²SCAN+U was about 1 to 3 eV too narrow (against the measured gaps in Chen and Kaltsoyannis, J. Phys. Chem. C 126, 11426, 2022; Lukens et al., Chemical Science, 2023; and Itoh et al., Journal of Luminescence, 2009).", "r²SCAN+U can choose the wrong magnetic order, or give one to a crystal that really has none."], "caution": "Some of these results are doubtful; see the notes after them.", "values": {"formation_energy_eV_per_atom": -1.764, "energy_above_hull_meV_per_atom": 41, "band_gap_eV": 2.13, "gap_is_direct": true, "least_direct_gap_eV": 2.13, "density_g_per_cm3": 4.3, "volume_Å3_per_atom": 36.39, "magnetic_order": "ferromagnetic", "kind_of_order_is_decided_in_this_method": false, "net_moment_μB_per_formula_unit": 1.0, "band_gap_with_spin_orbit_eV": 2.04, "dimensions_of_bonding": 3, "is_polar": false, "nearest_neighbours_Å": {"Mg–Br": 2.7, "Ce–Br": 2.93, "Tl–Br": 3.33}, "neighbours": {"Tl": "6 Br at 3.33 Å [TlBr₆ octahedron]", "Ce": "6 Br at 2.93 Å [CeBr₆ octahedron, angles 79 to 96°]", "Mg": "6 Br at 2.70 Å [MgBr₆ octahedron, angles 87 to 96°]", "Br": "1 Mg at 2.70 Å, 1 Ce at 2.93 Å and 1 Tl at 3.33 Å"}, "lowest_mixture_of_other_formulas": [{"formula": "Tl2CeBr5", "space_group": "Pnma", "share_of_atoms": 0.444, "formation_energy_eV_per_atom": -1.652, "structure_is_from": "Alexandria"}, {"formula": "MgBr2", "space_group": "P-3m1", "share_of_atoms": 0.333, "formation_energy_eV_per_atom": -1.716, "structure_is_from": "the Materials Project"}, {"formula": "CeBr3", "space_group": "P6_3/m", "share_of_atoms": 0.222, "formation_energy_eV_per_atom": -2.246, "structure_is_from": "the Materials Project"}], "energy_above_that_mixture_meV_per_atom": 41}, "structure": {"cell": {"a": 7.298, "c": 14.202}, "sites": [["Tl", "2b", 0, 0, 0], ["Ce", "2c", "1/3", "2/3", 0.25], ["Mg", "2d", "2/3", "1/3", 0.25], ["Br", "12i", 0.024, 0.3801, 0.6379]], "relaxed_in": "r²SCAN+U (U = 1 eV on Ce)", "before_relaxation": {"source": "a calculated one from the Alexandria database", "space_group": "P-31c", "cell": {"a": 7.334, "c": 14.485}, "sites": [["Tl", "2b", 0, 0, 0], ["Ce", "2c", "1/3", "2/3", 0.25], ["Mg", "2d", "2/3", "1/3", 0.25], ["Br", "12i", 0.0225, 0.3801, 0.6397]]}}, "notes_on_the_results": {"notes": ["Through its 6 Br, Tl shares corners with 6 Ce and 6 Mg. Through its 6 Br, Ce shares edges with 3 Mg, and corners with 6 Tl. Through its 6 Br, Mg shares edges with 3 Ce, and corners with 6 Tl.", "The formation energy is relative to hcp Tl, Ce's fitted energy, hcp Mg and solid Br₂.", "The magnetic order is undecided, since the lowest states are too close to rank with confidence. The spins lie 7.3 Å or more apart and hardly couple, so they would be paramagnetic at all but the lowest temperatures.", "Occupations of the f shells' natural orbitals, out of 1 for each spin, with U = 1 eV on Ce: Ce, majority 1.00, 0.04, 0.03 × 2, 0.01 × 3 and minority 0.03, 0.02 × 2, 0.01 × 3, 0.00.", "The band gap is direct, at M. Both edges of the gap belong to the majority spin."]}, "run_times": {"relaxation_and_ground_state": ["The learned potential PET-MAD, first guess at the structure, which DFT may not use (18 atoms): 14 s on 4 vCPUs (AMD EPYC).", "r²SCAN+U single point, 9 runs (18 atoms): from 30 s (12 k-points, spin-polarised, light settings) to 88 s (18 k-points, spin-polarised) on 4 vCPUs (Intel Xeon), summing to 7.8 min.", "r²SCAN+U single point, 4 runs (36 atoms, spin-polarised, light settings): from 18 s (9 k-points) to 45 s (16 k-points) on 16 vCPUs (Intel Xeon), summing to 1.8 min.", "r²SCAN+U search for the lowest filling of the orbitals, 2 runs (18 atoms, spin-polarised, light settings): 13 s (4 k-points) and 2.9 min (2×2×2 k-mesh) on 4 vCPUs (Intel Xeon).", "r²SCAN+U relaxation, 3 runs (18 atoms, spin-polarised): from 57 s (75 k-points, 2 steps) to 64 s (18 k-points, 7 steps) on 16 vCPUs (Intel Xeon), summing to 3.0 min.", "r²SCAN+U single point with band energies, 3 runs (18 atoms, spin-polarised): from 27 s (12 k-points, bands at 11 k-points) to 48 s (75 k-points, bands at 29 k-points) on 16 vCPUs (Intel Xeon), summing to 1.9 min.", "r²SCAN+U+SOC single point with band energies (18 atoms, 12 k-points, bands at 11 k-points): 3.0 min on 16 vCPUs (Intel Xeon).", "Together these used 3.3 vCPU-hours."]}}